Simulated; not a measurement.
{"formula": "CsZnPuSe3", "space_group": "Cmcm", "property": "refractive index and optical absorption", "method": {"name": "r²SCAN+rVV10 by independent particles, moved to HSE06's gap, without excitons, local fields, phonons or spin–orbit coupling", "program": "dft", "known_error": "We have no test on magnets, and in our tests on 54 other crystals with direct gaps over 1.2 eV, it missed the refractive index measured below the gap by 3% on average."}, "notes": ["Spin–orbit coupling, which is left out, splits a partly filled f shell, and may change the gap and this spectrum markedly.", "The onsets share the error of HSE06's gap. We have no test on such magnets, and in our tests on four magnetic dioxides of actinides HSE06 missed the measured gap by 0.3 eV on average.", "Coordinates of k are in the reciprocal axes of the conventional cell.", "The remaining notes are on the crystal's structure and ground state.", "A partly filled 5f shell has several states in r²SCAN, and a calculation can end in one that is up to 0.1 eV per atom above the lowest, with another gap and another ranking of the magnetic orders.", "r²SCAN puts the filled 5f levels of plutonium too high and the empty ones too low, so the real gap may be much wider than r²SCAN's.", "r²SCAN+rVV10 can choose the wrong magnetic order, or give one to a crystal that really has none."], "caution": "Some of these results are doubtful; see the notes after them.", "structure": {"cell": {"a": 4.203, "b": 15.701, "c": 11.191}, "sites": [["Cs", "4c", 0, 0.2595, 0.25], ["Zn", "4c", 0, 0.541, 0.25], ["Pu", "4a", 0, 0, 0], ["Se", "4c", 0, 0.9461, 0.25], ["Se", "8f", 0, 0.3793, 0.5642]], "relaxed_in": "r²SCAN+rVV10", "starting_structure": "a calculated one from the Alexandria database"}, "values": {"refractive_index_at_long_wavelengths": 2.23, "electronic_permittivity": 4.98, "refractive_index_at_589_nm": 2.36, "refractive_index_at_589_nm_by_polarisation": {"along a": 2.48, "along b": 2.2, "along c": 2.4}, "birefringence_at_long_wavelengths": 0.171, "birefringence_at_589_nm": 0.273, "abbe_number": null, "onset_of_direct_absorption_at_1_per_μm_eV": 2.65, "onset_above_band_gap_eV": 0.58, "onset_of_direct_absorption_at_10_per_μm_eV": 2.77, "direct_absorption_at_589_nm_per_μm": 0, "efficiency_of_an_ideal_solar_cell_0.5_μm_thick_by_direct_absorption_percent": 9.5}, "ground_state": {"method": "r²SCAN+rVV10", "program": "dft", "energy_above_hull_meV_per_atom": 0, "magnetic_order": "ferromagnetic", "kind_of_order_is_decided_in_this_method": false}, "notes_on_the_results": {"notes": ["Every transition is moved up by 1.55 eV, which makes the least direct gap 2.26 eV, as in HSE06. The band gap in HSE06 is 2.08 eV, and without phonons nothing is absorbed between the two.", "The transition across r²SCAN+rVV10's least direct gap, at the zone-boundary point k = (0.5, 0.5, 0), is forbidden or nearly so: its Kane energy 2|p|²/m is under 0.01 eV. The first transition at that point whose mean Kane energy is 1 eV or more lies 2.44 eV higher.", "Direct absorption that is under 1 per μm, but can still matter in a thick piece, begins at the least direct gap of 2.26 eV.", "Some polarisation reaches 1 per μm at 2.59 eV, and at 2.79 eV all of them do, a spread of 0.19 eV. By axis, it is first reached at 2.71 eV along a, 2.79 eV along b and 2.59 eV along c.", "Up to 9 eV, the mean ε₂, smoothed by 0.1 eV, has peaks of 2.0 at 2.9 eV and 7.4 at 6.8 eV.", "The mean index rises by 0.1711 from 656 to 486 nm, for an Abbe number of 8.0, which doesn't count, since the crystal absorbs at or near those wavelengths.", "Sunlight (AM1.5G) offers 12.9 mA/cm² above the band gap of 2.08 eV, of which a film 500 nm thick on a mirror, with no reflection at its front, absorbs 5.9 by direct transitions. With only the radiative loss of a perfect absorber with that gap, a film's efficiency would be 9.5%. That is as uncertain as the absorption near the edge.", "The shift exceeds the gap that it corrects, so the strength of the absorption near the edge is uncertain. Where that absorption is strong, the index is uncertain too, even at long wavelengths. In a magnet one shift for all transitions is crude, and those within an ion's own shell, which colour many such crystals, are missing. With Pu, spin–orbit coupling could lower the edge by anything from almost nothing to about 1.2 eV, and no value from this spectrum is corrected for that. If p, d or f levels of Pu form a band edge, spin–orbit coupling mixes them, which can brighten a weak or forbidden transition, though not one that parity forbids, and can shrink the spread between polarisations. r²SCAN+rVV10 misplaces the f levels of Pu, so the transitions from or to them are unreliable.", "The remaining notes are on the crystal's structure and ground state.", "The ground state's moments on plutonium are the spins alone, without the orbital moments that spin–orbit coupling brings. The real moments on plutonium, and their order, may be quite different, or they may vanish.", "The magnetic order is undecided, since the lowest states are too close to rank with confidence."]}, "run_times": {"this_property": ["HSE06 single point with band energies, 2 runs (12 atoms, 24 k-points, bands at 3 k-points, spin-polarised): 6.0 to 15 min each on 16 vCPUs (Intel Xeon).", "PBEsol+U single point, 2 runs (12 atoms, 10 k-points, spin-polarised): 11 to 18 s each on 4 vCPUs (AMD EPYC).", "PBEsol+U search for the lowest filling of the orbitals (12 atoms, 10 k-points, spin-polarised, light settings): 64 s on 4 vCPUs (AMD EPYC).", "r²SCAN+rVV10 single point with independent-particle optics, 2 runs (12 atoms, 160 k-points, spin-polarised): 1.8 min (1 k-point for the optics, 44 empty bands) and 12 min (89 empty bands, k·p interpolation between the k-points) on 16 vCPUs.", "Together these used 9.3 vCPU-hours."]}}